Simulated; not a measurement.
{"formula": "Sr3Ca4Bi4", "space_group": "Immm", "property": "orbital make-up of the electronic states", "method": {"name": "r²SCAN+rVV10, with Löwdin's projections of the states", "program": "our DFT code", "known_error": "In our tests on 61 crystals, our DFT code and VASP agreed within 0.05 eV on a centre and 1 point on a share nine times in ten, but another choice of orbitals often changes a share by 10 to 60% of itself, and typically moves a centre by 0.1 eV, or by 0.3 for an early metal's d and 0.7 for a metal's p."}, "notes": ["Our DFT code projects the states on free atoms' orbitals, made orthogonal by Löwdin's method, and our own script averages over energy, so counts and shares are approximate.", "A shell's centre is the mean energy of the middle 80% of its filled states, over all its element's atoms, and its marks are the means around their 10% and 90% points. Its count includes its share of the bonds, so a formally empty shell has one too.", "Energies are from the Fermi level, and states are counted down to −17 eV. A shell may have gaps between its marks, so its centre is a mean and needn't be a level. Weight in a distant band can pull a mark far out, and the centre too.", "Densities of states are of both spins, and are converged to about 5%, except beside narrow peaks and in dips. Those at the Fermi level are averaged over about 0.1 eV, so beside a steep edge they take in its tail.", "The rest of the states lies in shells that aren't named, such as most elements' outer s, or in no orbital, as between the atoms. Most metals' empty p shells aren't projected on, so their neighbours' counts and shares take in part of that weight.", "The empty d shells of Sr and Ca are projected on for the shares, and not for the counts.", "The d shells of Sr and Ca are wide enough to take in part of the neighbours' states, so their weight at the Fermi level can be too high.", "These states are calculated without spin–orbit coupling, which would split Bi 6p."], "caution": "The crystal's structure or ground state is in some doubt; see the notes after the results.", "structure": {"cell": {"a": 4.698, "b": 9.695, "c": 17.208}, "sites": [["Sr", "2a", 0, 0, 0], ["Sr", "4j", 0.5, 0, 0.3955], ["Ca", "8l", 0, 0.3023, 0.3254], ["Bi", "4h", 0, 0.2218, 0.5], ["Bi", "4i", 0, 0, 0.2354]], "relaxed_in": "r²SCAN+rVV10", "starting_structure": "a calculated one from the Alexandria database"}, "values": {"filled_shells": {"Bi 6s": {"electrons_per_atom": 1.8, "centre_eV": -10.91, "lower_mark_eV": -11.3, "upper_mark_eV": -10.1}, "Bi 6p": {"electrons_per_atom": 4.9, "centre_eV": -2.38, "lower_mark_eV": -3.5, "upper_mark_eV": -1.4}}, "states_at_the_fermi_level_per_eV_per_atom": 0.33, "mean_states_per_eV_per_atom_in_ranges_from_the_fermi_level": {"−1.5 to 0 eV": 0.27, "−0.3 to 0 eV": 0.4, "0 to 0.3 eV": 0.3, "0 to 1.5 eV": 0.74}, "shares_at_the_fermi_level_percent": {"Ca 3d": 48, "Sr 4d": 22, "Bi 6p": 8, "Bi 6s": 1, "the rest": 21}, "states_at_the_fermi_level_per_eV_per_atom_of_its_element": {"Sr 4d": 0.27, "Ca 3d": 0.43, "Bi 6s": 0.007, "Bi 6p": 0.074}}, "ground_state": {"method": "r²SCAN+rVV10", "program": "our DFT code", "energy_above_hull_meV_per_atom": 102, "magnetic_order": "ferromagnetic", "kind_of_order_is_decided_in_this_method": false}, "notes_on_the_results": {"notes": ["Within 1.5 eV of the Fermi level the density of states, per eV and atom and averaged over about 0.1 eV, is highest (1.24) at +1.45 eV. Within 1.5 eV of the Fermi level it is lowest (0.021) at −0.65 eV.", "The remaining notes are on the crystal's structure and ground state.", "DFT often gives a metal weak moments that the real one lacks, so this one's may not be real."]}, "run_times": {"this_property": ["Our DFT code, r²SCAN+rVV10 single point with density of states, 2 runs (11 atoms, 8×8×8 k-mesh, 15×15×15 k-mesh for the density of states, spin-polarised): 2.9 to 3.1 min each on 16 vCPUs (AMD EPYC).", "Of these, the runs added for the analysis of the shells (methods run: r²SCAN+rVV10) used 47 vCPU-minutes.", "Of these, the runs added for the analysis of the Fermi level (methods run: r²SCAN+rVV10) used 50 vCPU-minutes.", "A calculation may also rest on runs that weren't added for it."]}}